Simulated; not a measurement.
{"formula": "AgSnSi2Te6", "space_group": "C2/c", "property": "plasma frequency and Fermi velocity", "method": {"name": "r²SCAN+rVV10", "program": "The DFT code and BoltzTraP2 26.3.1", "known_error": "In our tests on 28 metals, its plasma frequencies missed the measured ones by 13% in the median and were mostly too high, most of all in the magnets Fe and FeSn, at 1.7 and 2.6 times the measured."}, "notes": ["BoltzTraP2 interpolated the bands from 277 irreducible k-points. The sums over the Fermi surface are at 300 K, without spin–orbit coupling. The plasma frequency is Drude's, unscreened. All electrons are taken to have one mean free path λ, which isn't calculated. Correlations that make electrons heavier are left out."], "structure": {"cell": {"a": 14.058, "b": 12.833, "c": 7.242, "beta": 106.69}, "sites": [["Ag", "4e", 0, 0.2226, 0.25], ["Sn", "4e", 0, 0.6257, 0.25], ["Si", "8f", 0.1986, 0.0724, 0.7559], ["Te", "8f", 0.1153, 0.4265, 0.1671], ["Te", "8f", 0.1276, 0.082, 0.0398], ["Te", "8f", 0.1443, 0.2458, 0.5938]], "relaxed_in": "r²SCAN+rVV10", "starting_structure": "a calculated one from the Alexandria database"}, "values": {"plasma_frequency_eV": 1.62, "rms_fermi_velocity_1e5_m_per_s": 2.62, "resistivity_times_mean_free_path_1e-16_ohm_m2": 53.6, "lowest_plasma_frequency_eV": 1.08, "highest_plasma_frequency_eV": 2.22, "resistivity_times_mean_free_path_along_best_axis_1e-16_ohm_m2": 31.0, "resistivity_times_mean_free_path_along_worst_axis_1e-16_ohm_m2": 97.6}, "ground_state": {"method": "r²SCAN+rVV10", "program": "dft", "energy_above_hull_meV_per_atom": 103, "magnetic_order": "none"}, "notes_on_the_results": {"notes": ["The plasma frequency is 2.22 eV along [10−1], 1.34 at 23° from the normal to the ab plane and 1.08 along b, with a root mean square of 1.62. On their own k-mesh, these sums have 0.46 states per eV and atom at the Fermi level.", "The resistivity times λ is 31.0 × 10⁻¹⁶ Ω m² along [10−1], 74.2 at 24° from the normal to the ab plane and 97.6 along b, with a harmonic mean of 53.6."]}, "run_times": {"this_property": ["r²SCAN+rVV10 single point with band energies, 5 runs (20 atoms, 75 k-points): from 36 s (bands at 39 k-points) to 1.9 min (bands at 320 k-points) on 16 vCPUs (Intel Xeon), summing to 6.3 min.", "BoltzTraP2, band interpolation and Boltzmann transport, 3 runs (20 atoms, 4 bands): from 2 s (39 irreducible k-points) to 2 s (277 irreducible k-points) on 4 vCPUs (AMD EPYC), summing to 6 s.", "Together these used 1.7 vCPU-hours."]}}